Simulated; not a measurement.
{"material": "amorphous SiO₂/largely crystalline HfO₂ with an oxide layer of 75% Ho and 25% Ce", "family": "dipole layers between amorphous silica and largely crystalline hafnia", "design": {"dopant": "Ho", "codopant": "Ce", "share": 25}, "added_cations_1e14_per_cm2": {"Ce": 1.81, "Ho": 5.44}, "method": "Learned potentials made this structure. NEP89 quenched the two films, and PET-MAD relaxed them, and then, with every mass set to 25 u, melted the middle of the stack at 5000 K, held it at 3200 K for 4.5 ps, cooled it to 1400 K in 9 ps and then to 100 K, and relaxed it. r²SCAN in our DFT code at 500 eV (PAW, Γ point, dipole correction) then relaxed it for up to 12 steps, towards 0.12 eV/Å. Atoms tagged 0 stayed where the potentials put them, and those tagged 2 moved as one body. The undoped stacks' and crystalline oxides' values were calculated beforehand in our DFT code, with the same PAW files. A threshold shift is the vacuum step of a blank, which is the same stack with a layer of HfO₂, less this stack's. The learned potential is poor for open 4f shells, so it melted Y in place of Ho, and only the DFT relaxation tells the two apart. There Ho is trivalent, with its 4f electrons held in the core, so their levels are left out of the gap.", "check_against_measurements": "This method missed its check: for six elements, differences between mean shifts were 0.32 V off, where 0.25 was allowed and predicting no change gives 0.44. That supports a large change's direction, and not its size. The other quantities are unchecked. No measured shift was compared for Ce. No measured shift was compared for Ho.", "limits": "There is no silicon channel, gate metal or fixed charge, and the layer was put at the interface by hand. The potentials have no explicit long-range electrostatics. PET-MAD's energies favour large dipoles more than r²SCAN's do, so it probably exaggerates differences between layers. The slab's free faces can set its gap. The melt's height is fixed by an assumed volume for each oxide, which the added thickness mostly repeats.", "note": "This is one small glass. Its step scatters from glass to glass by 0.6 to 1.2 V, depending on the layer, so only the mean of many is a prediction. A state's shares are as our DFT code divides it among the atoms, and another division would give other shares.", "caution": "Some of these results are doubtful; see the notes after them.", "zero_of_the_shifts": "The blank only adds HfO₂ to HfO₂, which should shift nothing, yet its vacuum step lies 0.26 ± 0.05 V from that of the stack with no layer, for an unknown cause. So the zero of these shifts is unsure by about that much, and those from the blank were mostly more negative than the measured ones.", "threshold_shift_of_all_cells_V": {"mean": -0.411, "standard_error": 0.067, "cells": 126, "mean_from_the_stack_with_no_layer": -0.133}, "left_out_of_the_mean_because": "the gap was under 0.2 eV", "r2SCAN": {"vacuum_step_hafnia_less_silica_eV": -2.087, "slab_gap_eV": 0.032, "highest_filled_state_shares": {"O": 0.94, "Si": 0.04, "Hf": 0.0, "Ho": 0.0, "Ce": 0.02}, "lowest_empty_state_shares": {"O": 0.05, "Si": 0.0, "Hf": 0.0, "Ho": 0.0, "Ce": 0.94}, "threshold_shift_V": 1.339, "largest_force_left_eV_per_angstrom": 0.097, "dopants": {"Ce": {"effective_coordination_number": 5.8, "oxygen_bond_angstrom": 2.301, "share_of_its_oxygens_on_Si": 0.42, "share_of_its_oxygens_on_Hf": 0.67}, "Ho": {"effective_coordination_number": 5.46, "oxygen_bond_angstrom": 2.274, "share_of_its_oxygens_on_Si": 0.43, "share_of_its_oxygens_on_Hf": 0.57}}, "Si_O_Si_bridges": 43, "oxygens_on_one_Si": 11, "O_O_bonds": 0}, "structure_from_the_learned_potentials": {"cell_angstrom": [10.5, 10.5, 29.0], "elements": "O Si Si O Si Si O O O O O O O O Si Si O Si O O Si O Si O O O O O O O O O Si Si Si Si O Si O O O O O O O O O Si Si Si O O Si O Si Si Si O O Si O Si O O O O O O O O Si O O O O Hf O Hf Hf O O Hf O O Hf O O O O O O O O O Hf O O O O Hf Hf O Hf Hf Hf O O Hf O Hf O O Hf Hf Hf O Hf O Hf Hf O Hf O O O O O O O O O O O O Hf O O Hf O O Hf Hf O O Ho O Ce O Ho O O O Ho Ho O Ho O O Ho O O O O O Ce", "tags": "001111010100100111101010100001111000001110011111100001000101111000001001212112212111211222221112121212211222212222211212111111122121111222211212111111111111111111111", "positions_angstrom": [[3.792, 8.636, 7.632], [7.759, 6.128, 5.899], [8.515, 1.011, 8.572], [6.189, 8.324, 12.286], [10.216, 8.87, 8.698], [0.292, 9.307, 11.725], [2.529, 9.743, 5.703], [4.029, 5.373, 9.822], [0.84, 8.974, 7.506], [9.643, 7.362, 8.936], [9.82, 1.981, 8.034], [0.315, 0.647, 6.014], [0.393, 9.234, 10.125], [5.934, 2.507, 5.608], [5.158, 8.145, 8.373], [2.998, 0.439, 11.935], [8.275, 4.21, 12.028], [3.225, 1.312, 9.0], [2.751, 0.451, 10.328], [5.305, 6.587, 7.991], [2.196, 1.617, 16.951], [7.894, 6.068, 7.51], [4.727, 5.512, 11.259], [7.062, 10.428, 5.563], [6.285, 3.268, 10.4], [6.581, 5.103, 5.451], [7.075, 1.338, 7.761], [5.059, 8.904, 5.325], [7.426, 7.683, 5.49], [4.991, 8.436, 9.951], [9.213, 9.812, 12.06], [4.662, 1.44, 11.72], [7.349, 4.502, 10.73], [0.003, 4.905, 6.038], [1.467, 10.311, 6.788], [2.9, 5.617, 5.832], [6.392, 8.9, 7.631], [5.436, 4.038, 5.916], [9.409, 1.878, 12.49], [4.081, 6.863, 11.957], [8.315, 1.158, 10.196], [0.161, 3.307, 5.884], [8.515, 2.015, 5.712], [6.332, 5.738, 11.088], [1.562, 0.32, 17.675], [7.136, 0.63, 12.673], [3.42, 2.818, 9.841], [8.805, 3.265, 13.206], [4.716, 2.821, 10.836], [7.073, 1.446, 6.142], [10.377, 5.223, 7.637], [4.625, 1.343, 8.34], [3.629, 8.592, 5.996], [8.495, 4.944, 9.662], [6.535, 8.962, 5.992], [9.963, 1.967, 6.414], [4.356, 5.309, 8.256], [2.255, 9.357, 15.049], [9.2, 5.596, 5.317], [8.438, 0.753, 11.749], [3.674, 9.375, 12.18], [4.808, 8.357, 11.541], [9.033, 9.96, 8.378], [1.372, 5.433, 5.364], [4.016, 4.548, 5.245], [2.956, 5.472, 7.457], [5.168, 4.098, 7.531], [2.117, 0.875, 7.861], [7.607, 8.741, 15.875], [3.246, 7.139, 5.424], [9.157, 5.873, 8.49], [10.076, 3.63, 14.121], [4.3, 7.527, 23.755], [6.718, 3.374, 18.052], [0.802, 10.341, 23.71], [2.671, 7.849, 19.445], [8.757, 2.278, 16.717], [0.802, 3.721, 22.22], [4.302, 8.973, 22.233], [7.924, 4.087, 20.065], [6.054, 5.136, 21.739], [2.651, 4.626, 19.336], [7.68, 9.13, 20.151], [9.802, 4.268, 18.081], [4.301, 3.72, 22.222], [1.341, 2.436, 15.889], [6.466, 6.284, 17.964], [6.054, 10.386, 21.749], [0.801, 5.086, 23.695], [7.8, 10.34, 23.71], [7.804, 5.088, 23.695], [2.552, 5.135, 21.739], [4.337, 3.811, 20.195], [9.36, 9.398, 17.691], [5.893, 10.032, 19.435], [7.799, 2.283, 23.751], [8.941, 6.909, 18.895], [7.799, 7.527, 23.754], [9.695, 0.08, 15.234], [6.051, 6.383, 23.325], [8.186, 7.072, 17.032], [4.3, 2.281, 23.753], [0.802, 8.974, 22.236], [4.923, 2.35, 17.579], [7.26, 3.56, 15.981], [2.552, 2.606, 21.938], [9.552, 7.86, 21.944], [7.802, 8.974, 22.234], [9.55, 10.386, 21.754], [5.92, 4.974, 19.325], [6.051, 7.86, 21.942], [2.551, 10.387, 21.751], [9.551, 6.381, 23.325], [9.55, 1.139, 23.334], [2.551, 6.382, 23.325], [0.893, 9.287, 20.014], [8.704, 2.667, 18.723], [0.802, 2.283, 23.75], [9.406, 9.973, 19.583], [6.051, 1.135, 23.332], [5.441, 9.44, 17.608], [9.944, 5.474, 19.679], [10.147, 1.362, 19.448], [4.194, 9.066, 20.114], [0.951, 3.735, 20.14], [6.395, 1.402, 16.237], [5.318, 10.126, 14.55], [9.551, 2.608, 21.94], [4.306, 10.339, 23.707], [1.256, 6.366, 19.65], [4.303, 5.086, 23.696], [3.93, 6.314, 19.385], [10.155, 7.022, 16.32], [4.964, 1.236, 19.182], [4.133, 9.364, 16.081], [9.552, 5.135, 21.738], [6.05, 2.607, 21.939], [7.8, 3.722, 22.221], [2.552, 7.861, 21.943], [4.452, 4.346, 17.9], [8.153, 0.212, 16.594], [2.551, 1.137, 23.333], [8.153, 5.324, 15.946], [0.802, 7.527, 23.754], [2.494, 7.664, 13.639], [2.912, 1.325, 13.359], [3.739, 5.824, 16.368], [5.231, 3.582, 15.558], [7.301, 9.225, 13.728], [2.022, 5.077, 17.417], [2.125, 5.912, 14.903], [7.766, 0.705, 18.659], [0.687, 8.953, 16.513], [1.817, 1.11, 19.849], [4.356, 7.576, 15.209], [0.286, 4.904, 15.982], [2.724, 8.193, 17.491], [3.675, 1.14, 16.311], [0.647, 1.38, 14.08], [0.648, 8.004, 12.564], [4.442, 4.073, 11.971], [1.258, 0.025, 12.27], [7.48, 2.919, 14.084], [2.706, 2.498, 18.263], [5.155, 1.696, 14.084]]}, "structure_after_r2SCAN": {"cell_angstrom": [10.5, 10.5, 29.0], "elements": "O Si Si O Si Si O O O O O O O O Si Si O Si O O Si O Si O O O O O O O O O Si Si Si Si O Si O O O O O O O O O Si Si Si O O Si O Si Si Si O O Si O Si O O O O O O O O Si O O O O Hf O Hf Hf O O Hf O O Hf O O O O O O O O O Hf O O O O Hf Hf O Hf Hf Hf O O Hf O Hf O O Hf Hf Hf O Hf O Hf Hf O Hf O O O O O O O O O O O O Hf O O Hf O O Hf Hf O O Ho O Ce O Ho O O O Ho Ho O Ho O O Ho O O O O O Ce", "tags": "001111010100100111101010100001111000001110011111100001000101111000001001212112212111211222221112121212211222212222211212111111122121111222211212111111111111111111111", "positions_angstrom": [[3.792, 8.636, 7.632], [7.759, 6.128, 5.899], [8.523, 1.0, 8.55], [6.302, 8.251, 12.225], [10.216, 8.866, 8.69], [0.39, 9.318, 11.694], [2.529, 9.743, 5.703], [4.044, 5.322, 9.828], [0.84, 8.974, 7.506], [9.641, 7.362, 8.95], [9.82, 1.981, 8.034], [0.315, 0.647, 6.014], [0.42, 9.272, 10.092], [5.934, 2.507, 5.608], [5.158, 8.145, 8.373], [3.135, 0.389, 11.9], [8.387, 4.213, 11.939], [3.228, 1.277, 8.999], [2.84, 0.348, 10.301], [5.305, 6.587, 7.991], [2.517, 1.75, 16.763], [7.894, 6.068, 7.51], [4.773, 5.439, 11.248], [7.062, 10.428, 5.563], [6.339, 3.219, 10.348], [6.581, 5.103, 5.451], [7.075, 1.338, 7.761], [5.059, 8.904, 5.325], [7.426, 7.683, 5.49], [5.014, 8.413, 9.948], [9.315, 9.822, 12.054], [4.788, 1.348, 11.63], [7.395, 4.457, 10.68], [0.003, 4.905, 6.038], [1.467, 10.311, 6.788], [2.9, 5.617, 5.832], [6.392, 8.9, 7.631], [5.436, 4.038, 5.916], [9.592, 1.892, 12.389], [4.165, 6.802, 11.963], [8.364, 1.155, 10.175], [0.161, 3.307, 5.884], [8.515, 2.015, 5.712], [6.373, 5.676, 11.064], [1.769, 0.538, 17.514], [7.283, 0.669, 12.654], [3.409, 2.755, 9.879], [9.017, 3.295, 13.081], [4.776, 2.747, 10.775], [7.073, 1.446, 6.142], [10.377, 5.223, 7.637], [4.625, 1.343, 8.34], [3.629, 8.592, 5.996], [8.515, 4.896, 9.607], [6.535, 8.962, 5.992], [9.963, 1.967, 6.414], [4.356, 5.309, 8.256], [2.526, 9.355, 14.933], [9.2, 5.596, 5.317], [8.58, 0.773, 11.712], [3.786, 9.316, 12.183], [4.898, 8.287, 11.531], [9.027, 9.947, 8.358], [1.372, 5.433, 5.364], [4.016, 4.548, 5.245], [2.956, 5.472, 7.457], [5.168, 4.098, 7.531], [2.117, 0.875, 7.861], [7.943, 8.844, 15.688], [3.246, 7.139, 5.424], [9.157, 5.873, 8.49], [10.303, 3.693, 13.958], [4.646, 7.688, 23.572], [7.02, 3.501, 17.886], [1.148, 10.502, 23.528], [3.022, 7.982, 19.333], [9.048, 2.412, 16.534], [1.148, 3.883, 22.038], [4.648, 9.134, 22.05], [8.283, 4.227, 19.883], [6.4, 5.298, 21.556], [3.011, 4.791, 19.1], [8.032, 9.257, 19.975], [10.139, 4.38, 17.898], [4.647, 3.882, 22.04], [1.722, 2.617, 15.685], [6.918, 6.421, 17.851], [6.4, 10.548, 21.566], [1.147, 5.248, 23.512], [8.145, 10.502, 23.527], [8.15, 5.249, 23.513], [2.898, 5.296, 21.557], [4.67, 3.93, 19.994], [9.617, 9.466, 17.531], [6.246, 10.128, 19.258], [8.145, 2.444, 23.568], [9.377, 7.053, 18.716], [8.145, 7.689, 23.571], [10.092, 0.224, 15.184], [6.396, 6.544, 23.142], [8.581, 7.22, 16.87], [4.645, 2.442, 23.571], [1.148, 9.136, 22.053], [5.244, 2.434, 17.464], [7.555, 3.68, 15.835], [2.898, 2.768, 21.755], [9.898, 8.021, 21.761], [8.147, 9.135, 22.051], [9.896, 10.548, 21.571], [6.232, 5.15, 19.153], [6.396, 8.021, 21.76], [2.897, 10.549, 21.568], [9.896, 6.543, 23.143], [9.896, 1.301, 23.152], [2.897, 6.544, 23.142], [1.219, 9.439, 19.842], [9.012, 2.802, 18.54], [1.147, 2.444, 23.567], [9.75, 10.11, 19.412], [6.397, 1.297, 23.149], [5.788, 9.517, 17.448], [10.302, 5.587, 19.492], [10.444, 1.519, 19.294], [4.562, 9.19, 19.954], [1.341, 3.827, 19.94], [6.672, 1.507, 16.098], [5.566, 10.1, 14.465], [9.896, 2.769, 21.757], [4.651, 10.5, 23.524], [1.621, 6.47, 19.438], [4.648, 5.248, 23.513], [4.302, 6.459, 19.264], [10.53, 7.142, 16.128], [5.334, 1.343, 19.044], [4.382, 9.308, 15.987], [9.898, 5.296, 21.555], [6.395, 2.769, 21.756], [8.146, 3.883, 22.038], [2.898, 8.022, 21.76], [4.782, 4.513, 17.696], [8.466, 0.318, 16.427], [2.897, 1.299, 23.15], [8.51, 5.419, 15.793], [1.147, 7.688, 23.572], [2.574, 7.696, 13.541], [3.081, 1.311, 13.295], [4.003, 5.527, 15.876], [5.493, 3.683, 15.362], [7.432, 9.215, 13.602], [2.333, 5.172, 17.166], [2.332, 5.782, 14.574], [8.102, 0.827, 18.472], [1.002, 9.115, 16.431], [2.083, 1.348, 19.67], [4.533, 7.511, 15.137], [0.519, 4.989, 15.803], [2.987, 8.502, 17.443], [3.979, 1.197, 16.179], [0.884, 1.52, 13.957], [0.748, 7.985, 12.48], [4.521, 3.986, 11.949], [1.382, 0.007, 12.256], [7.725, 2.94, 13.993], [3.071, 2.622, 18.071], [5.402, 1.675, 13.975]]}, "notes_on_the_results": {"known_limit": "Where our DFT code holds a lanthanide's 4f shell in the core, it uses pslibrary's PAW files with an added f projector. That projector was set by agreement with VASP, so a repeat in VASP isn't wholly independent. "}, "run_times": ["melt and quench of 2 cells with the learned potential PET-MAD, 64 runs (165 atoms): 2,097 to 5,542 s each on 4 vCPUs (AMD EPYC, Intel Xeon).", "r²SCAN relaxation in our DFT code, 128 runs (165 atoms): 341 to 6,477 s each on 16 vCPUs (AMD EPYC, Intel Xeon).", "HSE06 single point in our DFT code, 4 runs (165 atoms): 601 to 777 s each on 16 vCPUs (AMD EPYC)."]}